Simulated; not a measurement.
{"formula": "Ta4AlC2S", "space_group": "P-6m2", "property": "orbital make-up of the electronic states", "method": {"name": "r²SCAN, with Löwdin's projections of the states", "program": "our DFT code", "known_error": "In our tests on 61 crystals, our DFT code and VASP agreed within 0.05 eV on a centre and 1 point on a share nine times in ten, but another choice of orbitals often changes a share by 10 to 60% of itself, and typically moves a centre by 0.1 eV, or by 0.3 for an early metal's d and 0.7 for a metal's p."}, "notes": ["Our DFT code projects the states on free atoms' orbitals, made orthogonal by Löwdin's method, and our own script averages over energy, so counts and shares are approximate.", "A shell's centre is the mean energy of the middle 80% of its filled states, over all its element's atoms, and its marks are the means around their 10% and 90% points. Its count includes its share of the bonds, so a formally empty shell has one too.", "Energies are from the Fermi level, and states are counted down to −17 eV. A shell may have gaps between its marks, so its centre is a mean and needn't be a level. Weight in a distant band can pull a mark far out, and the centre too.", "Densities of states are of both spins, and are converged to about 5%, except beside narrow peaks and in dips. Those at the Fermi level are averaged over about 0.1 eV, so beside a steep edge they take in its tail.", "The rest of the states lies in shells that aren't named, such as most elements' outer s, or in no orbital, as between the atoms. Most metals' empty p shells aren't projected on, so their neighbours' counts and shares take in part of that weight.", "These states are calculated without spin–orbit coupling, which would split Ta 5d."], "values": {"filled_shells": {"Ta 5d": {"electrons_per_atom": 4.0, "centre_eV": -4.09, "lower_mark_eV": -9.6, "upper_mark_eV": -0.7}, "Al 3p": {"electrons_per_atom": 2.2, "centre_eV": -3.44, "lower_mark_eV": -7.2, "upper_mark_eV": -1.5}, "C 2p": {"electrons_per_atom": 3.3, "centre_eV": -5.57, "lower_mark_eV": -7.4, "upper_mark_eV": -3.9}, "S 3p": {"electrons_per_atom": 4.5, "centre_eV": -6.42, "lower_mark_eV": -8.6, "upper_mark_eV": -3.7}}, "states_at_the_fermi_level_per_eV_per_atom": 0.25, "mean_states_per_eV_per_atom_in_ranges_from_the_fermi_level": {"−1.5 to 0 eV": 0.3, "−0.3 to 0 eV": 0.3, "0 to 0.3 eV": 0.28, "0 to 1.5 eV": 0.51}, "shares_at_the_fermi_level_percent": {"Ta 5d": 78, "C 2p": 6, "Al 3p": 5, "S 3p": 4, "the rest": 8}, "states_at_the_fermi_level_per_eV_per_atom_of_its_element": {"Ta 5d": 0.39, "Al 3p": 0.092, "C 2p": 0.059, "S 3p": 0.082}}, "structure": {"cell": {"a": 3.182, "c": 12.731}, "sites": [["Ta", "2g", 0, 0, 0.3577], ["Ta", "2h", "1/3", "2/3", 0.173], ["Al", "1a", 0, 0, 0], ["C", "2i", "2/3", "1/3", 0.2645], ["S", "1d", "1/3", "2/3", 0.5]], "relaxed_in": "r²SCAN", "starting_structure": "a calculated one from the Open Quantum Materials Database"}, "ground_state": {"method": "r²SCAN", "program": "our DFT code", "energy_above_hull_meV_per_atom": 124, "magnetic_order": "none"}, "notes_on_the_results": {"notes": ["Within 1.5 eV of the Fermi level the density of states, per eV and atom and averaged over about 0.1 eV, is highest (0.65) at +0.65 eV. Within 1.5 eV of the Fermi level it is lowest (0.20) at −1.35 eV."]}, "run_times": {"this_property": ["Our DFT code, r²SCAN single point with density of states (8 atoms, 507 k-points, 3,456-point k-mesh for the density of states): 49 s on 4 vCPUs (AMD EPYC)."]}}